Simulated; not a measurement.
{"formula": "Y2Co2Al", "space_group": "C2/c", "property": "orbital make-up of the electronic states", "method": {"name": "r²SCAN, with Löwdin's projections of the states", "program": "our DFT code", "known_error": "In our tests on 61 crystals, our DFT code and VASP agreed within 0.05 eV on a centre and 1 point on a share nine times in ten, but another choice of orbitals often changes a share by 10 to 60% of itself, and typically moves a centre by 0.1 eV, or by 0.3 for an early metal's d and 0.7 for a metal's p."}, "notes": ["Our DFT code projects the states on free atoms' orbitals, made orthogonal by Löwdin's method, and our own script averages over energy, so counts and shares are approximate.", "A shell's centre is the mean energy of the middle 80% of its filled states, over all its element's atoms, and its marks are the means around their 10% and 90% points. Its count includes its share of the bonds, so a formally empty shell has one too.", "Energies are from the Fermi level, and states are counted down to −12 eV, or −17 for Y 4d and Al 3p. A shell may have gaps between its marks, so its centre is a mean and needn't be a level. Weight in a distant band can pull a mark far out, and the centre too.", "Densities of states are of both spins, and are converged to about 5%, except beside narrow peaks and in dips. Those at the Fermi level are averaged over about 0.1 eV, so beside a steep edge they take in its tail.", "The rest of the states lies in shells that aren't named, such as most elements' outer s, or in no orbital, as between the atoms. Most metals' empty p shells aren't projected on, so their neighbours' counts and shares take in part of that weight.", "The d shell of Y is wide enough to take in part of the neighbours' states, so its weight in the filled states and at the Fermi level can be too high.", "The remaining notes are on the crystal's structure and ground state.", "r²SCAN puts the magnetic metals Cr, Fe and Co too low in energy beside many of their compounds, so one that has been made can seem unstable, most of all where that element is among its competing phases.", "r²SCAN can give a metal moments that are too large, or that the real one lacks, and can choose the wrong order."], "caution": "The crystal's structure or ground state is in some doubt; see the notes after the results.", "structure": {"cell": {"a": 9.328, "b": 5.467, "c": 7.584, "beta": 103.8}, "sites": [["Y", "8f", 0.1469, 0.1456, 0.1465], ["Co", "8f", 0.1452, 0.3512, 0.5072], ["Al", "4e", 0, 0.624, 0.25]], "relaxed_in": "r²SCAN", "starting_structure": "a calculated one from the Alexandria database"}, "values": {"filled_shells": {"Y 4d": {"electrons_per_atom": 2.1, "centre_eV": -2.03, "lower_mark_eV": -4.5, "upper_mark_eV": -0.4}, "Co 3d": {"electrons_per_atom": 7.9, "centre_eV": -1.76, "lower_mark_eV": -3.0, "upper_mark_eV": -0.6}, "Al 3p": {"electrons_per_atom": 2.4, "centre_eV": -2.39, "lower_mark_eV": -4.4, "upper_mark_eV": -0.5}}, "states_at_the_fermi_level_per_eV_per_atom": 0.71, "mean_states_per_eV_per_atom_in_ranges_from_the_fermi_level": {"−1.5 to 0 eV": 1.2, "−0.3 to 0 eV": 0.75, "0 to 0.3 eV": 0.74, "0 to 1.5 eV": 0.88}, "shares_at_the_fermi_level_percent": {"Co 3d": 40, "Y 4d": 35, "Al 3p": 13, "the rest": 12}, "states_at_the_fermi_level_per_eV_per_atom_of_its_element": {"Y 4d": 0.62, "Co 3d": 0.7, "Al 3p": 0.44}}, "ground_state": {"method": "r²SCAN", "program": "our DFT code", "energy_above_hull_meV_per_atom": 16, "magnetic_order": "antiferromagnetic"}, "notes_on_the_results": {"notes": ["Within 1.5 eV of the Fermi level the density of states, per eV and atom and averaged over about 0.1 eV, is highest (2.31) at the lower end of that range. Within 1.5 eV of the Fermi level it is lowest (0.64) at +0.50 eV.", "The remaining notes are on the crystal's structure and ground state.", "Another structure of this formula, one built by analogy with a form of Tb₂Co₂Al, in space group Immm, lies 7 meV per atom below the crystal."]}, "run_times": {"this_property": ["Our DFT code, r²SCAN single point with density of states (20 atoms, 140 k-points, 864-point k-mesh for the density of states, spin-polarised): 2.5 min on 16 vCPUs (AMD EPYC)."]}}